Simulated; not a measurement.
{"formula": "Rb2RuCl4F2", "space_group": "C2/m", "property": "orbital make-up of the electronic states", "method": {"name": "r²SCAN+rVV10, with Löwdin's projections of the states", "program": "our DFT code", "known_error": "In our tests on 61 crystals, our DFT code and VASP agreed within 0.05 eV on a centre and 1 point on a share nine times in ten, but another choice of orbitals often changes a share by 10 to 60% of itself, and typically moves a centre by 0.1 eV, or by 0.3 for an early metal's d and 0.7 for a metal's p."}, "notes": ["Our DFT code projects the states on free atoms' orbitals, made orthogonal by Löwdin's method, and our own script averages over energy, so counts and shares are approximate.", "A shell's centre is the mean energy of the middle 80% of its filled states, over all its element's atoms, and its marks are the means around their 10% and 90% points. Its count includes its share of the bonds, so a formally empty shell has one too.", "What a shell has below the lowest energy that is counted, as in the 2s bands of N, O and F, is left out, so its count can be short.", "Energies are from the valence-band top, and states are counted down to −12 eV, or −17 for Rb 4p. A shell may have gaps between its marks, so its centre is a mean and needn't be a level. Weight in a distant band can pull a mark far out, and the centre too.", "The shares of the highest filled and the lowest empty state are means over any states that are degenerate with them. Those within 0.3 eV can differ, since a flatter band nearby can outweigh that state.", "The rest of the states lies in shells that aren't named, such as most elements' outer s, or in no orbital, as between the atoms. Most metals' empty p shells aren't projected on, so their neighbours' counts and shares take in part of that weight.", "These states are calculated without spin–orbit coupling, which would split Rb 4p.", "The remaining notes are on the crystal's structure and ground state.", "Without a U, the gap in r²SCAN+rVV10 of a compound with moments on an open d shell can be several times too narrow.", "r²SCAN+rVV10 can choose the wrong magnetic order, or give one to a crystal that really has none."], "caution": "The crystal's structure or ground state is in some doubt; see the notes after the results.", "structure": {"cell": {"a": 9.077, "b": 9.842, "c": 6.664, "beta": 132.64}, "sites": [["Rb", "4g", 0, 0.2161, 0], ["Ru", "2c", 0, 0, 0.5], ["Cl", "4h", 0, 0.239, 0.5], ["Cl", "4i", 0.2808, 0, 0.9714], ["F", "4i", 0.1638, 0, 0.419]], "relaxed_in": "r²SCAN+rVV10", "starting_structure": "a calculated one, made by putting other elements into a structure from the Materials Project or the Crystallography Open Database and relaxing it with the learned potential PET-OMat"}, "values": {"filled_shells": {"Rb 4p": {"electrons_per_atom": 6.0, "centre_eV": -9.48, "lower_mark_eV": -9.6, "upper_mark_eV": -9.4}, "Ru 4d": {"electrons_per_atom": 6.0, "centre_eV": -3.57, "lower_mark_eV": -6.3, "upper_mark_eV": -0.5}, "Cl 3p": {"electrons_per_atom": 5.5, "centre_eV": -2.6, "lower_mark_eV": -4.6, "upper_mark_eV": -1.4}, "F 2p": {"electrons_per_atom": 5.5, "centre_eV": -4.7, "lower_mark_eV": -6.5, "upper_mark_eV": -2.5}}, "shares_within_0.3_eV_of_the_valence_band_top_percent": {"Ru 4d": 62, "Cl 3p": 36, "the rest": 2}, "shares_within_0.3_eV_of_the_conduction_band_bottom_percent": {"Ru 4d": 73, "F 2p": 14, "Cl 3p": 11, "the rest": 2}, "shares_of_the_highest_filled_state_percent": {"Ru 4d": 60, "Cl 3p": 39, "the rest": 1}, "shares_of_the_lowest_empty_state_percent": {"Ru 4d": 74, "F 2p": 14, "Cl 3p": 10, "the rest": 2}}, "ground_state": {"method": "r²SCAN+rVV10", "program": "our DFT code", "energy_above_hull_meV_per_atom": 8, "magnetic_order": "antiferromagnetic"}, "notes_on_the_results": {"notes": ["The highest energy at which Rb 4p holds most of the states is −9.37 eV, and the next band begins 2.45 eV above that.", "The remaining notes are on the crystal's structure and ground state.", "The ground state leaves out spin–orbit coupling, which is strong on Ru, and can change or remove the moments, and with them the order and any gap."]}, "run_times": {"this_property": ["Our DFT code, r²SCAN+rVV10 single point with density of states (18 atoms, 100 k-points, 384-point k-mesh for the density of states, spin-polarised): 90 s on 16 vCPUs (AMD EPYC)."]}}